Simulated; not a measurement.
{"formula": "LaMg4", "space_group": "I4/m", "property": "orbital make-up of the electronic states", "method": {"name": "r²SCAN, with Löwdin's projections of the states", "program": "our DFT code", "known_error": "In our tests on 61 crystals, our DFT code and VASP agreed within 0.05 eV on a centre and 1 point on a share nine times in ten, but another choice of orbitals often changes a share by 10 to 60% of itself, and typically moves a centre by 0.1 eV, or by 0.3 for an early metal's d and 0.7 for a metal's p."}, "notes": ["Our DFT code projects the states on free atoms' orbitals, made orthogonal by Löwdin's method, and our own script averages over energy, so counts and shares are approximate.", "A shell's centre is the mean energy of the middle 80% of its filled states, over all its element's atoms, and its marks are the means around their 10% and 90% points. Its count includes its share of the bonds, so a formally empty shell has one too.", "Energies are from the Fermi level, and states are counted down to −12 eV, or −17 for La 5d. A shell may have gaps between its marks, so its centre is a mean and needn't be a level. Weight in a distant band can pull a mark far out, and the centre too.", "Densities of states are of both spins, and are converged to about 5%, except beside narrow peaks and in dips. Those at the Fermi level are averaged over about 0.1 eV, so beside a steep edge they take in its tail.", "The rest of the states lies in shells that aren't named, such as most elements' outer s, or in no orbital, as between the atoms. Most metals' empty p shells aren't projected on, so their neighbours' counts and shares take in part of that weight.", "The d shell of La is wide enough to take in part of the neighbours' states, so its weight in the filled states and at the Fermi level can be too high.", "The f shell of La is empty in the free atom, so its count is mixed in from other states, and its weight in the filled states and at the Fermi level depends much on the projection."], "values": {"filled_shells": {"La 5d": {"electrons_per_atom": 3.4, "centre_eV": -1.38, "lower_mark_eV": -3.2, "upper_mark_eV": -0.3}, "La 4f": {"electrons_per_atom": 0.1, "centre_eV": -0.82, "lower_mark_eV": -2.1, "upper_mark_eV": -0.2}}, "states_at_the_fermi_level_per_eV_per_atom": 0.46, "mean_states_per_eV_per_atom_in_ranges_from_the_fermi_level": {"−1.5 to 0 eV": 0.58, "−0.3 to 0 eV": 0.49, "0 to 0.3 eV": 0.37, "0 to 1.5 eV": 0.72}, "shares_at_the_fermi_level_percent": {"La 5d": 58, "La 4f": 3, "the rest": 39}, "states_at_the_fermi_level_per_eV_per_atom_of_its_element": {"La 5d": 1.33, "La 4f": 0.077}}, "structure": {"cell": {"a": 7.094, "c": 5.225}, "sites": [["La", "2a", 0, 0, 0], ["Mg", "8h", 0.1976, 0.4615, 0]], "relaxed_in": "r²SCAN", "starting_structure": "a calculated one from the Alexandria database"}, "ground_state": {"method": "r²SCAN", "program": "our DFT code", "energy_above_hull_meV_per_atom": 66, "magnetic_order": "none"}, "notes_on_the_results": {"notes": ["Within 1.5 eV of the Fermi level the density of states, per eV and atom and averaged over about 0.1 eV, is highest (1.25) at the upper end of that range. Within 1.5 eV of the Fermi level it is lowest (0.30) at +0.25 eV."]}, "run_times": {"this_property": ["Our DFT code, r²SCAN single point with density of states (5 atoms, 9×9×9 k-mesh, 16×16×16 k-mesh for the density of states): 13 s on 16 vCPUs (Intel Xeon)."]}}